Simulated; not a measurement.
{"formula": "Ag2PdF5", "space_group": "C2/c", "property": "lattice thermal conductivity", "of": {"temperature_K": 300}, "method": {"name": "the phonons' Boltzmann equation with three-phonon, four-phonon and isotope scattering but none by spins, and wave-like tunnelling between branches, on forces from r²SCAN", "program": "The DFT code, phono3py 4.13 and FourPhonon 1.3, with our own scripts for the force constants", "known_error": "In our tests near 300 K, some in PBEsol, crystals that were too anharmonic for this method or had imaginary modes came out at 0.3 to 4 times the measured value."}, "notes": ["The crystal is taken as perfectly ordered, and any mixing of its elements on one kind of site, as in a solid solution, would usually lower the conductivity, and greatly if their masses differ widely.", "The forces are those of the antiferromagnetic state that was calculated, at 0 K. Heat that the spins carry is left out, and so is their scattering of phonons. That scattering would lower the lattice's part, above all where the spins are disordered. In our test at 300 K, MnF₂, MnO and MnTe, and NiO and Fe₂O₃ with a U, came out at 0.7 to 1.4 times their measured conductivities, but Cr₂O₃ at 3.4 times.", "An element's sites are numbered in the order in which the structure lists them.", "Wavevectors q are in the reciprocal axes of the conventional cell.", "The remaining notes are on the crystal's structure and ground state.", "r²SCAN can choose the wrong magnetic order, or give one to a crystal that really has none."], "caution": "Some of these results are doubtful; see the notes after them.", "structure": {"cell": {"a": 10.949, "b": 5.51, "c": 8.239, "beta": 112.91}, "sites": [["Ag", "8f", 0.1464, 0.4764, 0.3236], ["Pd", "4a", 0, 0, 0], ["F", "4e", 0, 0.1034, 0.25], ["F", "8f", 0.1353, 0.2506, 0.041], ["F", "8f", 0.1431, 0.2419, 0.5992]], "relaxed_in": "r²SCAN", "starting_structure": "a calculated one from the Alexandria database"}, "values": {"conductivity_W_per_m_K": null}, "ground_state": {"method": "r²SCAN", "program": "dft", "energy_above_hull_meV_per_atom": 0, "magnetic_order": "antiferromagnetic"}, "notes_on_the_results": {"notes": ["The conductivity isn't settled, since at 300 K the calculated widths of its phonons are on average 13.0% of their frequencies, and we trust this perturbation theory only up to 8%. The fitted force constants give no imaginary phonon.", "The solution itself came to 0.84 W/(m K), as a mean over directions. That and the figures below may be far off, and count as no values. In our tests, crystals that were too anharmonic mostly came out at 0.4 to 0.9 times their measured conductivities, but CuI at 4 times. The force constants were fitted to the forces in 86 randomly displaced supercells, with Born charges found by perturbation theory with PBEsol+U, on the crystal as relaxed in that, with a U of 3.5 eV on Pd.", "By direction, the solution came to 0.81 W/(m K) along a, 0.79 along b and 1.00 along c, and its principal values are 0.73, 0.79 and 1.01. The lowest lies 9° from the normal to b and c.", "The heat capacity is 2.59 MJ/(m³ K). In displacements as large as classical thermal motion's, the cubic forces are 22% of the harmonic ones. The strongest bonds set that figure, which says little of a loosely held atom. Over all the modes, most of which carry little heat, the phonons' widths are on average 13.0% of their frequencies. Four-phonon collisions make 22% of the scattering of those that carry the heat.", "Half of the heat is carried by phonons below 42 cm⁻¹, and nine tenths below 383, in a spectrum that reaches 559 and whose widest gap runs from 303 to 347. Half is carried by free paths of over 2.0 nm, in modes that hold 2.1% of the heat capacity. Half is carried by phonons that are faster than 1.6 km/s, and half by those that live longer than 1.2 ps. These medians follow whichever modes still carry the heat, so more scattering can raise them.", "By frequency, in steps of 50 cm⁻¹ from zero, the shares of the heat are 58, 14, 6, 4, 2, 3, 0, 4 and 6%, with 3% above 450. By branch, counted from the lowest at each wavevector, the first 6 carry 20, 20, 16, 4, 2 and 1%, and the other 42 together 37%.", "These are the 8 modes with the largest shares of the heat on this mesh of 450 wavevectors, each with its number of equivalent wavevectors, its frequency, speed and lifetime, and their joint share: branch 3 at q = (0, 1/9, 0), ×2, 26 cm⁻¹, 3.7 km/s, 6.5 ps, 2.8%; branch 3 at q = (0, 0, 1/5), ×2, 37 cm⁻¹, 4.0 km/s, 3.5 ps, 2.1%; branch 2 at q = (1/5, 0, 0), ×2, 9 cm⁻¹, 1.3 km/s, 39 ps, 2.0%; branch 3 at q = (1/5, 0, −1/5), ×2, 37 cm⁻¹, 3.9 km/s, 3.1 ps, 1.8%; branch 3 at q = (1/5, 1/9, 0), ×4, 29 cm⁻¹, 3.1 km/s, 3.3 ps, 1.7%; branch 2 at q = (1/5, 1/9, −1/5), ×4, 19 cm⁻¹, 1.6 km/s, 9.7 ps, 1.6%; branch 2 at q = (0, 1/9, 1/5), ×4, 18 cm⁻¹, 1.6 km/s, 9.2 ps, 1.5%; branch 3 at q = (1/5, 0, 0), ×2, 21 cm⁻¹, 3.2 km/s, 4.6 ps, 1.4%. The modes nearest Γ also stand for the longer waves that the mesh misses, so their shares, and those of the lowest frequencies, depend on the mesh. The four-phonon rates are sampled at random, so the lifetime and share of a mode that is scattered mostly that way can be far off.", "It would be 16% higher without four-phonon scattering, the same with one isotope of each element, and 1% lower by relaxation times, which treat every collision as resisting the flow. Tunnelling between modes gives 48% of it, or 0.40 W/(m K), which is left out of the shares of the heat above. Our own correction for the longest sound waves, which phono3py's mesh samples poorly, gives 6% of the conductivity. In grains of 100 nm, whose walls scatter every phonon, it is 0.82 W/(m K), or 98% as much. That includes 0.40 W/(m K) of tunnelling, which was calculated again with the walls' scattering added to the modes' widths. Of the heat in those grains, tunnelling aside, half is carried below 44 cm⁻¹ and nine tenths below 389, and the lowest three branches carry 53%. With tunnelling, the conductivity within such a grain is 0.78 W/(m K) along a, 0.77 along b and 0.98 along c. Tunnelling isn't calculated again for the mean values without four-phonon scattering and with one isotope of each element, but is held at 0.40 W/(m K).", "By the fitted force constants, the lowest optical mode at Γ is 52 cm⁻¹, with 75% of its kinetic energy on Ag and 25% on F (13% on F2 and 12% on F3); and the lowest mode of the waves that double the cell, at the zone-boundary point q = (1, 0, 0), is 29 cm⁻¹, moving the atoms mostly along b, with 37% of its kinetic energy on Ag, 35% on Pd and 28% on F (12% on F2 and 10% on F3). Under 40 cm⁻¹ the fit can be off by tens of cm⁻¹, and can hide a weak instability. A mode can be low because its atoms are heavy, so these shares needn't show which atom is held most loosely.", "At 300 K its phonons are strongly damped. Heat then also shifts their frequencies, which is left out, and can change the value by a third or more.", "A separate calculation of its harmonic spectrum, by frozen waves, found no imaginary mode at its own wavevectors.", "The remaining notes are on the crystal's structure and ground state.", "Without a U, the gap in r²SCAN of a compound with moments on an open d shell can be several times too narrow."]}, "run_times": {"this_property": ["Drawing of randomly displaced supercells: 2 s on 4 vCPUs (AMD EPYC).", "r²SCAN single point, 90 runs (spin-polarised): from 15 s (48 atoms, 2×2×2 k-mesh) to 87 s (80 atoms, 18 k-points) on 16 vCPUs (AMD EPYC), summing to 47 min.", "PBEsol+U single point, 4 runs (16 atoms, spin-polarised): from 14 s (30 k-points, light settings) to 20 s (48 k-points) on 4 vCPUs (AMD EPYC), summing to 67 s.", "PBEsol+U single point (16 atoms, 200 k-points, spin-polarised): 22 s on 16 vCPUs (AMD EPYC).", "PBEsol+U search for the lowest filling of the orbitals, 2 runs (16 atoms, 12 k-points, spin-polarised, light settings): 8 to 9 s each on 4 vCPUs (AMD EPYC).", "PBEsol+U relaxation (16 atoms, 48 k-points, spin-polarised, 7 steps): 21 s on 16 vCPUs (AMD EPYC).", "PBEsol+U single point with band energies, 2 runs (16 atoms, 200 k-points, spin-polarised): 21 s (bands at 21 k-points) and 44 s (bands at 156 k-points) on 16 vCPUs (AMD EPYC).", "PBEsol+U DFPT permittivity and Born charges with their ground state (16 atoms, 100 k-points, further k-points of its own for the field's response, spin-polarised): 2.3 min on 16 vCPUs (AMD EPYC).", "phono3py and FourPhonon, phonon Boltzmann transport with three-phonon scattering and randomly sampled four-phonon processes, after a fit of force constants to given forces (16 atoms, 450 three-phonon q-points): 7.9 min on 16 vCPUs (AMD EPYC).", "Together these used 16 vCPU-hours."]}}